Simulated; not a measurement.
{"formula": "Cs2SnAs", "space_group": "Pbcm", "property": "relaxed structure and formation energy", "method": {"name": "r²SCAN+rVV10", "program": "dft"}, "notes": ["A learned potential took the relaxation's first steps, and DFT finished it. No distortion of lower symmetry was looked for, except any that an order of spins or orbitals brings, so the crystal may be unstable against one.", "The values with spin–orbit coupling rest on a further run, with no atom moved. All the others leave it out.", "The hull is built from a list of measured and predicted phases of these elements, in the same method. Most of those were relaxed by a learned potential and then loosely by DFT, which in a few left the potential's cell as it was.", "A label such as Cs1 counts that element's sites, in the structure's order.", "The formation energy is relative to bcc Cs, grey Sn and grey As.", "Our list of phases has no other structure of this formula, so none was compared."], "caution": "Some of these results are doubtful; see the notes after them.", "structure": {"cell": {"a": 7.077, "b": 13.454, "c": 6.362}, "sites": [["Cs", "4d", 0.1063, 0.1547, 0.25], ["Cs", "4d", 0.3285, 0.4794, 0.25], ["Sn", "4c", 0.6075, 0.25, 0], ["As", "4d", 0.1809, 0.8754, 0.25]], "relaxed_in": "r²SCAN+rVV10", "before_relaxation": {"source": "a calculated one, made by putting other elements into a structure from the Materials Project or the Crystallography Open Database and relaxing it with the learned potential PET-OMat", "space_group": "Pbcm", "cell": {"a": 7.238, "b": 13.84, "c": 6.501}, "sites": [["Cs", "4d", 0.0994, 0.1558, 0.25], ["Cs", "4d", 0.3302, 0.4787, 0.25], ["Sn", "4c", 0.6061, 0.25, 0], ["As", "4d", 0.1839, 0.8721, 0.25]]}}, "values": {"formation_energy_eV_per_atom": -0.575, "energy_above_hull_meV_per_atom": 0, "cohesive_energy_eV_per_atom": 2.6, "band_gap_eV": 0.0, "states_at_fermi_level_per_eV_per_atom": 0.11, "unenhanced_sommerfeld_coefficient_mJ_per_K2_per_mol_of_atoms": 0.27, "density_g_per_cm3": 5.04, "volume_Å3_per_atom": 37.86, "magnetic_order": "none", "formation_energy_with_spin_orbit_eV_per_atom": -0.575, "band_gap_with_spin_orbit_eV": 0.0, "states_at_fermi_level_with_spin_orbit_per_eV_per_atom": 0.11, "dimensions_of_bonding": 3, "is_polar": false, "nearest_neighbours_Å": {"Sn–As": 2.76, "Cs–As": 3.6}, "neighbours": {"Cs1": "4 As (1 at 3.60 and 3 at 3.80 Å) [CsAs₄, all to one side, with angles of 78, 88, 114 and 154°]", "Cs2": "4 As (1 at 3.74, 1 at 3.87 and 2 at 3.88 Å) and 5 Cs (1 at 3.88, 2 at 3.98 and 2 at 4.04 Å)", "Sn": "2 As at 2.76 Å (114° apart) and 2 Sn at 3.18 Å", "As": "2 Sn at 2.76 Å (70° apart) and 8 Cs at 3.60 to 3.88 Å"}, "shortest_distances_of_other_pairs_Å": {"Cs–Sn": 3.99}, "lowest_mixture_of_other_formulas": [{"formula": "Cs5SnAs3", "space_group": "Pnma", "share_of_atoms": 0.45, "formation_energy_eV_per_atom": -0.603, "structure_is_by_analogy": true}, {"formula": "CsSn", "space_group": "I4_1/acd", "share_of_atoms": 0.3, "formation_energy_eV_per_atom": -0.445, "structure_is_from": "the Materials Project"}, {"formula": "Cs2SnAs2", "space_group": "Ibam", "share_of_atoms": 0.25, "formation_energy_eV_per_atom": -0.598, "structure_is_from": "the Materials Project"}], "energy_above_that_mixture_meV_per_atom": -21}, "notes_on_the_results": {"notes": ["The states at the Fermi level are averaged over about 0.1 eV. Its bands overlap so little that this average may be what gives it most of them, so they and the Sommerfeld coefficient are only rough.", "The relaxed crystal is itself among the listed phases, one built by analogy with a form of K₂SnBi.", "No moments survive from a start with parallel spins.", "It has no gap, as the valence and conduction bands overlap, by at least 0.11 eV.", "With spin–orbit coupling it has no gap, as the valence and conduction bands overlap by at least 0.09 eV. Without it there is none, as they overlap by at least 0.11 eV. The two overlaps come from different k-points, so a change in them needn't all be the coupling's.", "Its bands, in r²SCAN+rVV10, touch or overlap only slightly, and that functional can close a real gap."], "on_the_method": {"known_error": "On compounds with a large volume per atom in our tests, it missed measured formation enthalpies by 0.06 eV per atom and volumes by 1.7% on average. Its competing phases and elements may have used any of our builds. Put on one zero, their energies agreed within 0.13 meV per atom in nine of ten, but about one magnetic run in fifty ended in another state."}}, "run_times": {"relaxation_and_ground_state": ["The learned potential PET-MAD, first guess at the structure, which DFT may not use (16 atoms): 7 s on 4 vCPUs (AMD EPYC).", "r²SCAN+rVV10 single point, 2 runs (16 atoms): 19 s (60 k-points, light settings) and 34 s (18 k-points, spin-polarised) on 4 vCPUs (Intel Xeon).", "r²SCAN+rVV10 single point (16 atoms, 60 k-points, spin-polarised, light settings): 7 s on 16 vCPUs (AMD EPYC).", "r²SCAN+rVV10 relaxation, 2 runs (16 atoms): 12 s (64 k-points, 7 steps) and 20 s (168 k-points, 4 steps) on 16 vCPUs.", "r²SCAN+rVV10 single point with band energies, 3 runs (16 atoms, 72 k-points): from 9 s (bands at 46 k-points) to 15 s (bands at 99 k-points) on 16 vCPUs, summing to 36 s.", "r²SCAN+rVV10 single point with density of states (16 atoms, 32 k-points, 256-point k-mesh for the density of states): 20 s on 16 vCPUs (Intel Xeon).", "r²SCAN+rVV10+SOC single point with density of states (16 atoms, 32 k-points, 256-point k-mesh for the density of states): 32 s on 16 vCPUs (AMD EPYC).", "r²SCAN+rVV10+SOC single point with band energies (16 atoms, 32 k-points, bands at 13 k-points): 16 s on 16 vCPUs (AMD EPYC).", "Together these used 42 vCPU-minutes."]}}